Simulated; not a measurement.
{"formula": "Rb4MgPu3O12", "space_group": "Im-3m", "property": "refractive index and optical absorption", "method": {"name": "r²SCAN by independent particles, moved to HSE06's gap, without excitons, local fields, phonons or spin–orbit coupling", "program": "dft", "known_error": "In our test on PbTe, whose gap spin–orbit coupling nearly closes, this method falsely made it a solar cell of 28% efficiency."}, "notes": ["Spin–orbit coupling, which is left out, splits a partly filled f shell, and may change the gap and this spectrum markedly.", "The onsets share the error of HSE06's gap. We have no test on such magnets, and in our tests on four magnetic dioxides of actinides HSE06 missed the measured gap by 0.3 eV on average.", "Coordinates of k are in the reciprocal axes of the conventional cell.", "The remaining notes are on the crystal's structure and ground state.", "A partly filled 5f shell has several states in r²SCAN, and a calculation can end in one that is up to 0.1 eV per atom above the lowest, with another gap and another ranking of the magnetic orders.", "r²SCAN puts the filled 5f levels of plutonium too high and the empty ones too low, so the real gap may be much wider than r²SCAN's, as it was by 1.5 to 2 eV in our tests of three dioxides.", "The ground state's two gaps alone don't show whether spin–orbit coupling has inverted the bands.", "With spin–orbit coupling a gap in r²SCAN is usually too narrow, unless the bands are inverted, so it needn't be nearer the real one than the gap without.", "r²SCAN can choose the wrong magnetic order, or give one to a crystal that really has none."], "caution": "Some of these results are doubtful; see the notes after them.", "structure": {"cell": {"a": 8.474}, "sites": [["Rb", "8c", 0.25, 0.25, 0.25], ["Mg", "2a", 0, 0, 0], ["Pu", "6b", 0, 0.5, 0.5], ["O", "12d", 0.25, 0, 0.5], ["O", "12e", 0.2696, 0, 0]], "relaxed_in": "r²SCAN", "starting_structure": "a calculated one from the Alexandria database"}, "values": {"refractive_index_at_long_wavelengths": 2.33, "electronic_permittivity": 5.43, "refractive_index_at_589_nm": 2.88, "abbe_number": null, "onset_of_direct_absorption_at_1_per_μm_eV": 2.27, "onset_above_band_gap_eV": 0.24, "onset_of_direct_absorption_at_10_per_μm_eV": 2.29, "direct_absorption_at_589_nm_per_μm": 0, "efficiency_of_an_ideal_solar_cell_0.5_μm_thick_by_direct_absorption_percent": 14.6}, "ground_state": {"method": "r²SCAN", "program": "dft", "energy_above_hull_meV_per_atom": 56, "magnetic_order": "ferromagnetic"}, "notes_on_the_results": {"notes": ["Spin–orbit coupling takes much of r²SCAN's gap, so this spectrum, which lacks it, may be far from the real one.", "Every transition is moved up by 1.71 eV, which makes the least direct gap 2.27 eV, as in HSE06. The band gap in HSE06 is 2.03 eV, and without phonons nothing is absorbed between the two. The calculated cell is nearly 4 copies of a smaller one, whose bands it folds together, so the least direct gap here may be an indirect gap of that smaller cell.", "The transition across r²SCAN's least direct gap, at a point near k = (0.5, 0.5, 0.28) in this cell's folded zone, is weak: its Kane energy 2|p|²/m is 0.08 eV, as a mean over polarisations. The first transition at that point whose mean Kane energy is 1 eV or more lies 2.89 eV higher. But absorption is strong just above that gap, so the transition across the least direct gap doesn't describe the edge.", "Up to 9 eV, the mean ε₂, smoothed by 0.1 eV, has 6 peaks, of which the lowest in energy and the most prominent are 7.2 at 2.5 eV, 2.7 at 4.0 eV, 4.3 at 6.1 eV and 5.0 at 7.0 eV.", "The index doesn't rise from 656 nm to 486, where it is 2.65 and 2.55, so it has no Abbe number.", "Sunlight (AM1.5G) offers 13.9 mA/cm² above the band gap of 2.03 eV, of which a film 500 nm thick on a mirror, with no reflection at its front, absorbs 9.3 by direct transitions. With only the radiative loss of a perfect absorber with that gap, a film's efficiency would be 14.6%. That is as uncertain as the absorption near the edge.", "The shift exceeds the gap that it corrects, so the strength of the absorption near the edge is uncertain. Where that absorption is strong, the index is uncertain too, even at long wavelengths. In a magnet one shift for all transitions is crude, and those within an ion's own shell, which colour many such crystals, are missing. With Pu, spin–orbit coupling could lower the edge by anything from almost nothing to about 1.2 eV, and no value from this spectrum is corrected for that. If p, d or f levels of Pu form a band edge, spin–orbit coupling mixes them, which can brighten a weak or forbidden transition, though not one that parity forbids. r²SCAN misplaces the f levels of Pu, so the transitions from or to them are unreliable.", "The remaining notes are on the crystal's structure and ground state.", "The ground state's moments on plutonium are the spins alone, without the orbital moments that spin–orbit coupling brings. The real moments on plutonium, and their order, may be quite different, or they may vanish."]}, "run_times": {"this_property": ["HSE06 single point with band energies, 2 runs (20 atoms, 3×3×3 k-mesh, bands at 4 k-points, spin-polarised): 78 s to 2.1 min each on 16 vCPUs.", "PBEsol+U single point, 2 runs (20 atoms, 2×2×2 k-mesh, spin-polarised): 14 to 15 s each on 4 vCPUs (Intel Xeon).", "PBEsol+U search for the lowest filling of the orbitals (20 atoms, 2×2×2 k-mesh, spin-polarised, light settings): 3.3 min on 4 vCPUs (Intel Xeon).", "r²SCAN single point with independent-particle optics, 2 runs (20 atoms, 256 k-points, spin-polarised): 31 s (1 k-point for the optics, 63 empty bands) and 5.4 min (100 empty bands, k·p interpolation between the k-points) on 16 vCPUs (Intel Xeon).", "Together these used 2.7 vCPU-hours."]}}